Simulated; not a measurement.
{"series": "A molecule breaks one of a surface atom's bonds (the proton's relay: none; the surface: Si(100)-(2×1), with one H on each dimer atom; the site: 1; the bond: to *SiH (a dimer bond); the atom's end groups: (NH₂); the atom's bonds to the solid: 3)", "what_changes": "the etchant", "about": "These values are gathered from the members' own records, and the series may have further members that aren't given here. A pair of members is compared in the methods that have both. The methods disagree on it if two put it in opposite orders, each by more than any stated margin, and it's otherwise too close to tell if one is within that margin. Signs are counted likewise. A percentage is null where the mean size is within the margin. Agreement between methods doesn't show that they're right.", "quantities": [{"quantity": "the barrier from the lowest earlier minimum on the surface to the saddle, in eV"}, {"quantity": "the largest rise on the whole way from the reactants to the products, any desorption included, in eV"}, {"quantity": "the saddle's energy from the gas, in eV"}, {"quantity": "the adsorption energy, in eV", "methods_and_checks": ["Plane-wave PAW DFT on slabs in VASP 6.6.1, with no zero-point terms. A learned potential proposed the structures, r²SCAN+rVV10 converged them, and any other method is a single point on those. Where 17 saddles from the same search were set against experiments, mostly for small molecules on silicon and metals, r²SCAN+rVV10's energy from the gas was off by 0.38 eV on average (70% of their mean size), and too low in 16. Against seven measured activation energies of eliminations from silanes, halodisilanes and germanes in the gas, r²SCAN+rVV10 with zero-point terms was off by 0.18 eV on average (8%), and missed our mark on the changes between like reactions (0.28 eV off, or about 100% of their mean size). On those molecules ωB97M-V (7%) and CCSD(T) (5%) met our marks. The highest step of one atom's removal didn't predict the measured activation energies of eight whole etches of Si and SiO₂, and missed our mark. Three of those, all by halogens or their atoms, had a stage for which no path to a stable product was found, and the other five were off by 0.8 eV on average (about 80%). These checks, and any counts of repeated searches, are from calculations in our DFT code, another code. The quickest 26 of 28 steps that were searched afresh in both codes had the same sort of outcome, though in one a search found only a part of the path. Their r²SCAN+rVV10 barriers and other energies differed by a mean 0.018 eV (under 2%), and by at most 0.05 eV but for two reaction energies (0.13 and 0.28 eV), whose searches probably found different products. The other 2 weren't compared. RPBE has no dispersion term, so can put a state that dispersion binds, as it does a large adsorbed molecule, far too high. The methods' agreement is therefore also counted without it. A value “on a cluster” is a hybrid's on the slab, corrected to the named method on a cluster that is cut from it, and so isn't independent of that hybrid's."], "agreement": {"margin": 0.03, "all methods but RPBE and ωB97M-V on a cluster": {"on_each_pair's_order": {"agree": 2, "disagree": 0, "too_close_to_tell": 1}}, "all methods": {"on_each_pair's_order": {"agree": 1, "disagree": 1, "too_close_to_tell": 1}}, "HSE06-D3(BJ) against r²SCAN+rVV10": {"on_each_pair's_order": {"agree": 2, "disagree": 0, "too_close_to_tell": 1}, "mean_difference": 0.0267, "mean_absolute_difference_as_percent_of_the_mean_size": 8.4}, "rev-vdW-DF2 against r²SCAN+rVV10": {"on_each_pair's_order": {"agree": 2, "disagree": 0, "too_close_to_tell": 1}, "mean_difference": 0.0167, "mean_absolute_difference_as_percent_of_the_mean_size": 4.2}, "RPBE against r²SCAN+rVV10": {"on_each_pair's_order": {"agree": 1, "disagree": 0, "too_close_to_tell": 2}, "mean_difference": 0.44, "mean_absolute_difference_as_percent_of_the_mean_size": 79.5}, "ωB97M-V on a cluster against r²SCAN+rVV10": {"on_each_pair's_order": {"agree": 1, "disagree": 0}, "mean_difference": 0.07, "mean_absolute_difference_as_percent_of_the_mean_size": 13.9}}}, {"quantity": "the reaction energy, in eV", "methods_and_checks": ["Plane-wave PAW DFT on slabs in VASP 6.6.1, with no zero-point terms. A learned potential proposed the structures, r²SCAN+rVV10 converged them, and any other method is a single point on those. Where 17 saddles from the same search were set against experiments, mostly for small molecules on silicon and metals, r²SCAN+rVV10's energy from the gas was off by 0.38 eV on average (70% of their mean size), and too low in 16. Against seven measured activation energies of eliminations from silanes, halodisilanes and germanes in the gas, r²SCAN+rVV10 with zero-point terms was off by 0.18 eV on average (8%), and missed our mark on the changes between like reactions (0.28 eV off, or about 100% of their mean size). On those molecules ωB97M-V (7%) and CCSD(T) (5%) met our marks. The highest step of one atom's removal didn't predict the measured activation energies of eight whole etches of Si and SiO₂, and missed our mark. Three of those, all by halogens or their atoms, had a stage for which no path to a stable product was found, and the other five were off by 0.8 eV on average (about 80%). These checks, and any counts of repeated searches, are from calculations in our DFT code, another code. The quickest 26 of 28 steps that were searched afresh in both codes had the same sort of outcome, though in one a search found only a part of the path. Their r²SCAN+rVV10 barriers and other energies differed by a mean 0.018 eV (under 2%), and by at most 0.05 eV but for two reaction energies (0.13 and 0.28 eV), whose searches probably found different products. The other 2 weren't compared. RPBE has no dispersion term, so can put a state that dispersion binds, as it does a large adsorbed molecule, far too high. The methods' agreement is therefore also counted without it. A value “on a cluster” is a hybrid's on the slab, corrected to the named method on a cluster that is cut from it, and so isn't independent of that hybrid's."], "agreement": {"margin": 0.03, "all methods but RPBE and ωB97M-V on a cluster": {"on_each_pair's_order": {"agree": 2, "disagree": 0, "too_close_to_tell": 1}}, "all methods": {"on_each_pair's_order": {"agree": 2, "disagree": 1}}, "HSE06-D3(BJ) against r²SCAN+rVV10": {"on_each_pair's_order": {"agree": 2, "disagree": 0, "too_close_to_tell": 1}, "mean_difference": 0.113, "mean_absolute_difference_as_percent_of_the_mean_size": 9.4}, "rev-vdW-DF2 against r²SCAN+rVV10": {"on_each_pair's_order": {"agree": 2, "disagree": 0, "too_close_to_tell": 1}, "mean_difference": 0.127, "mean_absolute_difference_as_percent_of_the_mean_size": 10.6}, "RPBE against r²SCAN+rVV10": {"on_each_pair's_order": {"agree": 2, "disagree": 0, "too_close_to_tell": 1}, "mean_difference": 0.737, "mean_absolute_difference_as_percent_of_the_mean_size": 61.4}, "ωB97M-V on a cluster against r²SCAN+rVV10": {"on_each_pair's_order": {"agree": 2, "disagree": 0, "too_close_to_tell": 1}, "mean_difference": -0.0933, "mean_absolute_difference_as_percent_of_the_mean_size": 7.8}}}]}